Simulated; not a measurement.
{"formula": "CsC10", "space_group": "Im-3", "property": "band gap under pressure", "method": {"name": "r²SCAN, from cells of slightly less and more volume with the shape and atoms relaxed, at 0 K", "program": "dft", "known_error": "In our tests of r²SCAN on nine mostly stiff crystals without moments, the gap's dE/d ln V was on average 1.0 eV from the measured one and its dE/dP 7 meV per GPa, though a soft crystal's error per GPa can be many times that."}, "structure": {"cell": {"a": 11.861}, "sites": [["Cs", "12e", 0.2222, 0, 0.5], ["C", "24g", 0, 0.06, 0.2937], ["C", "48h", 0.0607, 0.2185, 0.1949], ["C", "48h", 0.0984, 0.1206, 0.2559]], "relaxed_in": "r²SCAN", "starting_structure": "a measured one from the Crystallography Open Database"}, "values": {"gap_slope_with_pressure_meV_per_GPa": -34.8, "gap_slope_with_log_volume_eV": 1.05, "least_direct_gap_slope_with_log_volume_eV": 1.06, "hydrostatic_bulk_modulus_GPa": 30.3}, "ground_state": {"method": "r²SCAN", "program": "dft", "energy_above_hull_meV_per_atom": 249, "band_gap_eV": 0.79, "magnetic_order": "none"}, "notes_on_the_results": {"notes": ["With 2% less and more volume (steps of 0.02 in ln V), and the shape and atoms relaxed, the pressure changes by +0.65 and −0.56 GPa, which is a bulk modulus of 30.3 GPa.", "The r²SCAN gap changes by −22 meV when squeezed and by +20 meV when stretched, so dE/d ln V is 1.05 eV and dE/dP is −34.8 meV per GPa.", "The gap stays direct, so the least direct gap has nearly the same slope.", "The remaining notes are on the crystal's structure and ground state.", "At its size, the gap in r²SCAN is typically 20 to 40% too narrow, by our tests, and can be under half the real one."]}, "run_times": {"this_property": ["r²SCAN relaxation in a fixed cell, 3 runs (66 atoms, 4×4×4 k-mesh): from 34 s to 37 s (both of those: 5 steps) on 16 vCPUs (Intel Xeon), summing to 1.8 min.", "r²SCAN single point with band energies, 3 runs (66 atoms, 3×3×3 k-mesh, bands at 19 k-points): 15 to 25 s each on 16 vCPUs (Intel Xeon), summing to 61 s.", "Together these used 45 vCPU-minutes."]}}